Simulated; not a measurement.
{"property": "adsorption energy", "adsorbate": "HfCl4", "adsorbate_name": "hafnium tetrachloride", "adsorbate_formula": "Cl4Hf", "surface": "bare Pd(111)", "series": ["Adsorption of compounds of Hf on bare Pd(111), changing the ligands", "Adsorption of the compounds MCl4 on bare Pd(111), changing the central atom M", "Adsorption of HfCl4 on the close-packed faces of bare metals, changing the metal"], "definition": "The energy of the slab with one adsorbate, less those of the relaxed clean slab and the free adsorbate, so that a negative one means binding. It has no zero-point, thermal or spin–orbit term.", "method": "Plane-wave PAW DFT, with a dipole correction and Gaussian smearing of 0.2 eV, extrapolated to none. r²SCAN+rVV10 relaxed the slabs at a cutoff of 570 eV with a shifted 2×2 mesh, and their energies are single points with a shifted 3×3 mesh. rev-vdW-DF2 and vdW-DF2 each relaxed the lowest structure and its references again, with no search of its own (so a looser form may be lower in it) and with the slab scaled to its own lattice, at 510 eV (570 for vdW-DF2). The free adsorbate is in a box, at Γ with 0.01 eV of smearing. The DFT code's cutoffs are the middle of a smooth edge, and its single points have its search for lower electronic states. The slab's runs have no spin, though r²SCAN+rVV10 would lower the clean one's free energy at this smearing by 0.43 eV by making it magnetic, which is probably an artefact.", "slab": "The slab was cut from the bulk crystal, with 4 atomic layers. The lowest 2 are held at the bulk's places. Its cell has 64 Pd, and one adsorbate on one side, which is 0.95 per nm².", "search": "The learned potential PET-MAD with D3 and another learned potential proposed poses from 208 starts and 48 further moves. DFT took a few steps in 10 trials, and went on to relax 4. The search was for the whole molecule, and didn't look for its reactions, whose products may lie much lower. Starts were put in contact, so a barrier may lie between the gas and a structure here.", "known_errors": "Against 16 measured energies of NH₃ and small organic molecules on Cu, Ag, Au and Pt, r²SCAN+rVV10 failed our check. It missed them by 0.22 eV on average (31% of their mean), always binding too strongly, and changes between like cases by 0.22 eV (42%). The other methods' errors in the energies were 11% in rev-vdW-DF2, 34% in vdW-DF2 and 55% in RPBE (4 cases). None of those adsorbates had Cl or Hf. Against the RPA on its own structures, on Cu, Ru, Mo and TiN, r²SCAN+rVV10 bound molecules more strongly by 0.42 eV on average (44%, in 38 cases), and atoms and radicals by 0.45 eV (12%, in 17). rev-vdW-DF2 did so by 21% and 13%. In 70 random cases, two searches that were at least as thorough as this one differed by over 0.05 eV in five (by up to 1.2 eV, or about 50%), and in a sixth only one of them found a minimum with the molecule whole. So a lower structure is missed in a few per cent or more. In 25 cases, 1.3 to 2 times the area moved the energy by 0.02 eV on average (1%), and 0.19 at most. On ten metallic faces two more held layers moved CO's and O's energies by 0.06 eV on average (2%), and by 0.13 at most.", "adsorption_energy_eV": {"r²SCAN+rVV10": -2.24, "rev-vdW-DF2": -1.78, "vdW-DF2": -0.82}, "agreement": "The 3 functionals agree on the sign. They span 1.42 eV, or 63% of r²SCAN+rVV10's value.", "log10_of_the_desorption_rate_per_s": {"about": "Only an estimate, which takes the binding energy for the barrier. Its prefactor of 1e16 per second is assumed, and could be off by two or three powers of ten. Each 0.1 eV of error in the energy is about another, and r²SCAN+rVV10 mostly binds too strongly, so the true rate is probably higher, and may lie outside the range. A reaction may come first.", "150 °C": {"r²SCAN+rVV10": -11, "range_over_the_functionals": [-11, 6]}, "300 °C": {"r²SCAN+rVV10": -4, "range_over_the_functionals": [-4, 9]}}, "in_r²SCAN+rVV10": {"geometry": {"about": "A bond here is a distance within 0.4 Å of the sum of two covalent radii, or 0.3 Å with H.", "binding": "Its Hf is bonded to 3 Pd of the surface; 3 of its Cl are each bonded to 1 Pd of the surface.", "bonds_to_the_surface": {"adsorbate Hf (which had bonds to 4 Cl) to surface Pd": {"ang": [2.77, 2.78, 2.78], "bond_index_ICOBI": [0.37, 0.37, 0.37]}, "adsorbate Cl (which had bonds to 1 Hf) to surface Pd": {"ang": [2.43, 2.43, 2.43], "bond_index_ICOBI": [0.23, 0.23, 0.23]}}, "height_of_its_lowest_Hf_over_the_outermost_Pd_ang": 2.27, "its_most_changed_bonds_free_and_adsorbed_ang": {"Hf–Cl": [[2.3, 2.47], [2.3, 2.465], [2.3, 2.465], [2.3, 2.354]]}, "largest_move_in_the_slab_but_for_H_ang": {"Pd": 0.08}, "shortest_distance_to_its_periodic_images_ang": 6.72}, "parts_of_the_energy_eV": {"straining_the_slab": 0.05, "straining_the_adsorbate": 1.64, "joining_the_two_in_those_shapes": -3.93}, "rVV10's_term_within_the_whole_eV": -0.75, "bader_charges_e": {"net_on_the_adsorbate's_atoms": 0.02, "at_its_closest_bonds_before_and_after": {"adsorbate Hf (which had bonds to 4 Cl)": [2.39, 2.24], "adsorbate Cl (which had bonds to 1 Hf)": [-0.6, -0.54], "surface Pd": [-0.03, -0.15]}}, "dipole_of_the_free_adsorbate_debye": 0.01, "work_function_clean_and_covered_eV": [5.33, 5.86], "d_band_centre_of_the_clean_site_from_the_fermi_level_eV": {"Pd": -1.82}, "vibrations": {"about": "Harmonic and unscaled. The slab is fixed but for atoms bonded to the adsorbate (unless 6.5 or more times as heavy as their partner), so some modes are partly the slab's. The zero-point change is with all of it fixed. The adsorbed list has only modes with over 12% of their kinetic energy on the adsorbate, so it may lack the Hf–Pd stretching against the surface, in which mostly the slab's lighter atom moves. Modes against the surface are rough, and those under 100 cm⁻¹ aren't listed.", "free_per_cm": [398, 396, 396, 383, 103, 103, 103, 103, 103], "adsorbed_per_cm": [350, 267, 266, 257, 224, 221, 221, 131, 116, 115, 112], "change_of_zero_point_energy_on_adsorption_eV": 0.01}, "other_relaxed_structures": [{"binding": "Its Hf is bonded to 2 Pd of the surface; 3 of its Cl are each bonded to 1 Pd of the surface.", "closest_bonds": ["adsorbate Hf (which had bonds to 4 Cl) to surface Pd, 2.49 Å", "adsorbate Hf (which had bonds to 4 Cl) to surface Pd, 2.88 Å"], "energy_from_the_same_zero_eV": -2.23}, {"binding": "Its Hf is bonded to 4 Pd of the surface; 4 of its Cl are each bonded to 1 Pd of the surface.", "closest_bonds": ["adsorbate Hf (which had bonds to 4 Cl) to surface Pd, 2.43 Å", "adsorbate Hf (which had bonds to 4 Cl) to surface Pd, 2.81 Å"], "energy_from_the_same_zero_eV": -2.2}], "structure": {"about": "In Å, from the slab's nearest atom, with z along the outward normal.", "cell_ang": [[11.004, 0.0, 0.0], [-5.502, 9.529, 0.0], [0.0, 0.0, 28.0]], "adsorbate": ["Hf -2.74 1.58 2.20", "Cl -4.89 0.38 2.32", "Cl -0.60 0.35 2.32", "Cl -2.78 4.04 2.33", "Cl -2.73 1.57 4.56"], "nearest_atoms_of_the_slab": ["Pd 0.00 0.00 0.00", "Pd -5.48 0.00 0.00", "Pd -2.74 4.75 0.00", "Pd -2.74 -0.01 -0.07", "Pd -1.36 2.38 -0.07", "Pd -4.11 2.38 -0.07", "Pd -6.87 2.39 -0.09", "Pd -5.50 4.76 -0.09", "Pd 1.40 2.39 -0.09", "Pd -1.37 -2.40 -0.09", "Pd -4.11 -2.40 -0.09", "Pd 0.03 4.76 -0.09"]}}, "as_the_other_functionals_relaxed_it": {"rev-vdW-DF2": {"lattice_longer_by_percent": 0.6, "bond_from_its_Hf_to_Pd_ang": 2.8}, "vdW-DF2": {"lattice_longer_by_percent": 5.1, "bond_from_its_Hf_to_Pd_ang": 2.95}}, "orbital_levels_from_the_vacuum_eV": {"about": "An empty level within 1.2 eV of the vacuum is left out.", "r²SCAN+rVV10": {"free_adsorbate": {"highest_filled": -8.66, "lowest_empty": -2.77}}}, "runs_below": "They are those on the slab with its adsorbate, and any that ran out of memory. The references' had like inputs, and are left out with their warnings. The first steps were stopped after six on purpose, which the DFT code can call a failure.", "run_times": ["relaxations with a learned potential, and not DFT (69 atoms): 7 s on one shared H100.", "search for poses with the learned potential PET-MAD-S 1.6.0 and D3 (69 atoms): 995 s on 16 vCPUs (AMD EPYC).", "r²SCAN+rVV10 first steps from several poses in the DFT code, 3 runs (69 atoms): 666 to 1,036 s each on 8 vCPUs (AMD EPYC).", "r²SCAN+rVV10 relaxation, 2 runs (69 atoms): 100 to 118 s each on 8 vCPUs (AMD EPYC).", "r²SCAN+rVV10 forces at displaced structures, for vibrations, in the DFT code (69 atoms): 5,658 s on 8 vCPUs (AMD EPYC).", "r²SCAN+rVV10 single point, 4 runs (69 atoms): 330 to 869 s each on 8 vCPUs (AMD EPYC).", "rev-vdW-DF2 relaxation (69 atoms): 83 s on 8 vCPUs (AMD EPYC).", "rev-vdW-DF2 single point (69 atoms): 233 s on 8 vCPUs (Intel Xeon).", "vdW-DF2 relaxation (69 atoms): 245 s on 8 vCPUs (AMD EPYC).", "vdW-DF2 single point (69 atoms): 62 s on 16 vCPUs (AMD EPYC)."]}